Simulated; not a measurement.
{"formula": "Cu4AuGa2", "space_group": "Immm", "property": "electric field gradients and quadrupole couplings", "method": {"name": "r²SCAN", "program": "dft", "known_error": "These runs use's own PAW data, which differ from the ground state's."}, "notes": ["The gradients are for atoms at rest. Vzz is the tensor's principal value of largest size. A coupling is the size of eQVzz/h, for the isotope's tabulated quadrupole moment Q (Stone, IAEA, INDC(NDS)-0833, 2021). A site's number counts its element's sites in the structure's order.", "Spin–orbit coupling is left out, which can move the gradients at and beside Au. In our tests it moved some heavy elements' by next to nothing, and Bi's in Bi₂Se₃ by over half."], "caution": "Some of these results are doubtful; see the notes after them.", "structure": {"cell": {"a": 2.838, "b": 4.083, "c": 16.587}, "sites": [["Cu", "4i", 0, 0, 0.2656], ["Cu", "4j", 0.5, 0, 0.1392], ["Au", "2a", 0, 0, 0], ["Ga", "4j", 0.5, 0, 0.394]], "relaxed_in": "r²SCAN", "starting_structure": "a calculated one from the Alexandria database"}, "values": {"sites": {"Cu1": {"Vzz_1e21_V_per_m2": -1.54, "asymmetry": 0.04, "isotope": "63Cu", "quadrupole_coupling_size_MHz": 8.2, "highest_NQR_line_MHz": 4.1}, "Cu2": {"Vzz_1e21_V_per_m2": -3.2, "asymmetry": 0.0, "isotope": "63Cu", "quadrupole_coupling_size_MHz": 17.0, "highest_NQR_line_MHz": 8.51}, "Au": {"Vzz_1e21_V_per_m2": -14.4, "asymmetry": 0.76, "Vzz_axis": "along c", "isotope": "197Au", "quadrupole_coupling_size_MHz": 191, "highest_NQR_line_MHz": 104}, "Ga": {"Vzz_1e21_V_per_m2": -3.95, "asymmetry": 0.16, "isotope": "69Ga", "quadrupole_coupling_size_MHz": 16.3, "highest_NQR_line_MHz": 8.19}}}, "ground_state": {"method": "r²SCAN", "program": "dft", "energy_above_hull_meV_per_atom": 40, "magnetic_order": "none"}, "notes_on_the_results": {"notes": ["By Löwdin's projections in the DFT code, Au's d orbitals hold 9.65 electrons, and dxy + dx²−y² − (dxz + dyz)/2 − dz² is +0.04, with z along the axis of Vzz. These counts move charge from anions to cations, so they compare only between sites with like neighbours, and to about 0.03 electron. A positive imbalance makes Vzz more positive, but uneven p orbitals, which aren't counted, often outweigh it.", "The gradient at Au is less sure than the known error says. Those of linear gold(I) were 11 to 38% too small, and those of square-planar gold(III) up to 1.9 mm/s off, most of all where the measured one is near zero.", "At Cu1, Cu2 and Ga, a coarser mesh of k-points may change the gradient by up to a quarter, or by 0.04 × 10²¹ V/m² where it is small."]}, "run_times": {"this_property": ["r²SCAN single point with electric field gradients (7 atoms, 4,480 k-points): 2.2 min on 4 vCPUs (Intel Xeon).", "r²SCAN single point with electric field gradients on a coarser k-mesh as a check (7 atoms, 2,160 k-points): 39 s on 4 vCPUs (Intel Xeon).", "r²SCAN single point (7 atoms, 960 k-points): 35 s on 4 vCPUs (AMD EPYC).", "Together these used 14 vCPU-minutes."]}}